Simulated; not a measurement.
{"formula": "Ca3Ta2O8", "space_group": "Cmce", "property": "lattice thermal conductivity", "of": {"temperature_K": 600}, "method": {"name": "the phonons' Boltzmann equation with three-phonon, four-phonon and isotope scattering, and wave-like tunnelling between branches, on forces from r²SCAN", "program": "The DFT code, phono3py 4.13 and FourPhonon 1.3, with our own scripts for the force constants", "known_error": "In our test of r²SCAN near 300 K on 7 crystals with such strongly damped phonons, it was typically a factor of 1.4 from the measured value, and mostly too low."}, "notes": ["The crystal is taken as perfectly ordered, and any mixing of its elements on one kind of site, as in a solid solution, would usually lower the conductivity, and greatly if their masses differ widely.", "The conductivity is a mean over directions, for the perfect lattice as it is at 0 K, whether or not that survives to this temperature.", "The force constants were fitted to the forces in 54 randomly displaced supercells, with Born charges found by perturbation theory with r²SCAN.", "The strongest bonds set the cubic forces' share, which says little of a loosely held atom.", "The carriers' medians are weighted by the heat that each mode carries, and that of the free path needn't be the product of the other two. These medians follow whichever modes still carry the heat, so more scattering can raise them.", "Branches are counted from the lowest at each wavevector.", "The phonons' mesh has 210 wavevectors, and a listed mode's share of the heat is that of all its equivalent wavevectors together. The modes nearest Γ also stand for the longer waves that the mesh misses, so their shares, and those of the lowest frequencies, depend on the mesh.", "Tunnelling between branches is in the conductivity, and is left out of the shares of the heat and of the medians.", "An element's sites are numbered in the order in which the structure lists them.", "Wavevectors q are in the reciprocal axes of the conventional cell. After ≡ comes the shortest equivalent one.", "The values leave out spin–orbit coupling.", "The remaining notes are on the crystal's structure and ground state.", "In a wide-gap oxide of Ti, V, Nb, Ta, Mo or W, the gap in r²SCAN is typically 0 to 15% below the measured edge of absorption, by our tests."], "caution": "Some of these results are doubtful; see the notes after them.", "values": {"conductivity_W_per_m_K": 2.4, "conductivity_by_axis_W_per_m_K": {"a": 2.9, "b": 2.0, "c": 2.5}, "isotopically_pure_conductivity_W_per_m_K": 2.4, "conductivity_in_100_nm_grains_W_per_m_K": 2.0, "conductivity_by_axis_within_one_100_nm_grain_W_per_m_K": {"a": 2.3, "b": 1.6, "c": 2.0}, "frequency_below_which_heat_is_carried_in_100_nm_grains_cm-1": {"50%": 54, "90%": 228}, "percent_of_heat_by_the_lowest_three_branches_in_100_nm_grains": 64, "lattice_thermal_diffusivity_mm2_per_s": 0.97, "isochoric_heat_capacity_MJ_per_m3_K": 2.53, "heat_carriers": {"median_free_path_nm": 22, "median_speed_km_per_s": 2.7, "median_lifetime_ps": 7.9, "percent_of_heat_capacity_that_carries_half_the_heat": 0.53}, "frequency_below_which_heat_is_carried_cm-1": {"50%": 47, "90%": 175}, "percent_of_heat_by_frequency_cm-1": {"0 to 50": 52, "50 to 100": 30, "100 to 150": 5, "150 to 200": 4, "200 to 250": 2, "250 to 300": 2, "over 300": 5}, "percent_of_heat_by_branch": {"1": 27, "2": 26, "3": 20, "4": 2, "5": 2, "6": 1, "7 to 78": 22}, "modes_that_carry_the_most_heat": [{"branch": 2, "at": "q = (0, 0, 1/5)", "equivalent_wavevectors": 2, "frequency_cm-1": 21, "speed_km_per_s": 2.8, "lifetime_ps": 59, "percent_of_heat": 4.3}, {"branch": 1, "at": "q = (1/7, 0, 0)", "equivalent_wavevectors": 2, "frequency_cm-1": 20, "speed_km_per_s": 2.9, "lifetime_ps": 49, "percent_of_heat": 3.6}, {"branch": 3, "at": "q = (1/7, 0, 1/5)", "equivalent_wavevectors": 4, "frequency_cm-1": 50, "speed_km_per_s": 4.5, "lifetime_ps": 11, "percent_of_heat": 3.5}, {"branch": 3, "at": "q = (0, 0, 1/5)", "equivalent_wavevectors": 2, "frequency_cm-1": 36, "speed_km_per_s": 4.7, "lifetime_ps": 15, "percent_of_heat": 3.1}, {"branch": 3, "at": "q = (1/7, 0, 0)", "equivalent_wavevectors": 2, "frequency_cm-1": 37, "speed_km_per_s": 5.0, "lifetime_ps": 14, "percent_of_heat": 3.1}, {"branch": 1, "at": "q = (1/7, 1/3, 1/5)", "equivalent_wavevectors": 8, "frequency_cm-1": 37, "speed_km_per_s": 2.6, "lifetime_ps": 12, "percent_of_heat": 2.5}, {"branch": 3, "at": "q = (0, 1/3, 0)", "equivalent_wavevectors": 2, "frequency_cm-1": 46, "speed_km_per_s": 4.8, "lifetime_ps": 8.4, "percent_of_heat": 2.3}, {"branch": 2, "at": "q = (1/7, 0, 0)", "equivalent_wavevectors": 2, "frequency_cm-1": 21, "speed_km_per_s": 3.0, "lifetime_ps": 28, "percent_of_heat": 2.2}], "heat_capacity_weighted_anharmonic_linewidth_percent_of_frequency": 4.7, "cubic_forces_at_classical_thermal_displacements_percent_of_harmonic": 22, "four_phonon_percent_of_heat_carrying_phonons_scattering": 9, "tunnelling_percent_of_conductivity": 23}, "structure": {"cell": {"a": 6.791, "b": 12.611, "c": 9.216}, "sites": [["Ca", "4a", 0, 0, 0], ["Ca", "8e", 0.25, 0.142, 0.25], ["Ta", "8f", 0, 0.1148, 0.6179], ["O", "8f", 0, 0.0024, 0.252], ["O", "8f", 0, 0.2406, 0.7211], ["O", "16g", 0.2209, 0.114, 0.5015]], "relaxed_in": "r²SCAN", "starting_structure": "a calculated one from the Alexandria database"}, "ground_state": {"method": "r²SCAN", "program": "dft", "energy_above_hull_meV_per_atom": 95, "magnetic_order": "none"}, "notes_on_the_results": {"notes": ["The conductivity would be 8% higher without four-phonon scattering, and unchanged in the relaxation-time approximation.", "Our own correction for the longest sound waves, which phono3py's mesh samples poorly, gives 14% of the conductivity.", "The grains' walls are taken to scatter every phonon. The conductivity in grains includes 0.56 W/(m K) of tunnelling, which was calculated again with the walls' scattering added to the modes' widths. The values by axis within one grain include tunnelling.", "Tunnelling isn't calculated again for the mean values without four-phonon scattering and with one isotope of each element, but is held at 0.56 W/(m K).", "By the fitted force constants, the lowest optical mode at Γ is 71 cm⁻¹, moving the atoms mostly along a, with 76% of its kinetic energy on Ta and 22% on O (20% on O3); and the lowest mode of the waves that double the cell, at the zone-boundary point q = (1, 0, 0) ≡ (0, 1, 0), is 40 cm⁻¹, moving the atoms mostly along c, with 60% of its kinetic energy on Ta, 21% on Ca (13% on Ca2) and 19% on O (10% on O3). Under 40 cm⁻¹ the fit can be off by tens of cm⁻¹, and can hide a weak instability. A mode can be low because its atoms are heavy, so these shares needn't show which atom is held most loosely.", "At 600 K its phonons are strongly damped. Heat then also shifts their frequencies, which is left out, and can change the value by a third or more.", "A separate calculation of its harmonic spectrum, by frozen waves, found no imaginary mode at its own wavevectors.", "The remaining notes are on the crystal's structure and ground state.", "Another structure of this formula, one from the Materials Project in space group I4_1/a, lies 70 meV per atom below the crystal."]}, "run_times": {"this_property": ["Drawing of randomly displaced supercells: 3 s on 4 vCPUs (AMD EPYC).", "r²SCAN single point, 50 runs: from 6 s (104 atoms, 2 k-points) to 43 s (130 atoms, 6 k-points) on 16 vCPUs (AMD EPYC), summing to 14 min.", "r²SCAN single point, 8 runs: from 17 s to 22 s (both of those: 78 atoms, 2 k-points) on 4 vCPUs (AMD EPYC), summing to 2.6 min.", "r²SCAN DFPT permittivity and Born charges with their ground state (26 atoms, 24 k-points, further k-points of its own for the field's response): 20 s on 16 vCPUs (AMD EPYC).", "phono3py and FourPhonon, phonon Boltzmann transport with three-phonon scattering and randomly sampled four-phonon processes, after a fit of force constants to given forces (26 atoms, 210 three-phonon q-points): 4.5 min on 16 vCPUs (AMD EPYC).", "Together these used 5.2 vCPU-hours."]}}